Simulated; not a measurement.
{"formula": "Cs3Cd2MnBr9", "space_group": "P-3m1", "property": "band gap", "method": {"name": "HSE06, without phonons or spin–orbit coupling", "program": "dft", "known_error": "We have no test on such magnets, and in our tests on 44 magnetic insulators of 3d metals HSE06 missed the measured gap by 0.7 eV on average."}, "notes": ["Whether the gap is direct is judged in the zone of the magnetic cell, which is twice as large as the crystal's primitive cell and folds its bands.", "The remaining notes are on the crystal's structure and ground state.", "r²SCAN+U+rVV10 can choose the wrong magnetic order, or give one to a crystal that really has none."], "structure": {"cell": {"a": 7.709, "c": 9.443}, "sites": [["Cs", "1a", 0, 0, 0], ["Cs", "2d", "1/3", "2/3", 0.3328], ["Cd", "2d", "1/3", "2/3", 0.8293], ["Mn", "1b", 0, 0, 0.5], ["Br", "3e", 0.5, 0, 0], ["Br", "6i", 0.164, 0.836, 0.6632]], "relaxed_in": "r²SCAN+U+rVV10 (U = 1.7 eV on Mn)", "starting_structure": "a calculated one from the Alexandria database"}, "values": {"band_gap_eV": 2.07, "gap_type": "indirect", "least_direct_gap_eV": 2.36, "sizes_of_the_largest_moments_within_atomic_spheres_μB": {"Mn": 4.54}}, "ground_state": {"method": "r²SCAN+U+rVV10", "program": "dft", "energy_above_hull_meV_per_atom": 20, "band_gap_eV": 1.56, "magnetic_order": "antiferromagnetic"}, "run_times": {"this_property": ["HSE06 single point with band energies (30 atoms, 9 k-points, bands at 5 k-points, spin-polarised): 2.8 min on 32 vCPUs (Intel Xeon)."]}}